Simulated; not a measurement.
{"formula": "MnNi4Al", "space_group": "C2/m", "property": "relaxed structure and formation energy", "method": {"name": "r²SCAN", "program": "dft", "known_error": "On magnetic metals in our tests, it missed measured formation enthalpies by 0.08 eV per atom and volumes by 2% on average. Its competing phases and elements may have used any of our builds. Put on one zero, their energies agreed within 0.13 meV per atom in nine of ten, but about one magnetic run in fifty ended in another state."}, "notes": ["A learned potential took the relaxation's first steps, and DFT finished it. No distortion of lower symmetry was looked for, except any that an order of spins or orbitals brings, so the crystal may be unstable against one.", "The hull is built from a list of measured and predicted phases of these elements, in the same method. Most of those were relaxed by a learned potential and then loosely by DFT, which in a few left the potential's cell as it was.", "In our tests the cohesive energies of 22 transition metals missed by 0.4 eV per atom on average, and a compound carries its elements' errors in proportion.", "The states at the Fermi level are averaged over about 0.1 eV.", "A label such as Ni1 counts that element's sites, in the structure's order.", "The formation energy is relative to antiferromagnetic δ-Mn (lower in r²SCAN than its usual form), ferromagnetic fcc Ni and fcc Al.", "Our list of phases has no other structure of this formula, so none was compared.", "r²SCAN can give a metal moments that are too large, or that the real one lacks, and can choose the wrong order."], "structure": {"cell": {"a": 8.085, "b": 3.413, "c": 5.189, "beta": 108.38}, "sites": [["Mn", "2a", 0, 0, 0], ["Ni", "4i", 0.3321, 0, 0.1661], ["Ni", "4i", 0.3345, 0, 0.6648], ["Al", "2c", 0, 0, 0.5]], "relaxed_in": "r²SCAN", "before_relaxation": {"source": "a calculated one from the Alexandria database", "space_group": "C2/m", "cell": {"a": 8.104, "b": 3.475, "c": 5.184, "beta": 108.52}, "sites": [["Mn", "2a", 0, 0, 0], ["Ni", "4i", 0.3326, 0, 0.1648], ["Ni", "4i", 0.3343, 0, 0.6686], ["Al", "2c", 0, 0, 0.5]]}}, "values": {"formation_energy_eV_per_atom": -0.292, "energy_above_hull_meV_per_atom": 88, "cohesive_energy_eV_per_atom": 4.53, "band_gap_eV": 0.0, "states_at_fermi_level_per_eV_per_atom": 0.58, "unenhanced_sommerfeld_coefficient_mJ_per_K2_per_mol_of_atoms": 1.37, "density_g_per_cm3": 7.74, "volume_Å3_per_atom": 11.32, "magnetic_order": "antiferromagnetic", "kind_of_order_is_decided_in_this_method": true, "net_moment_μB_per_formula_unit": 0.0, "dimensions_of_bonding": 3, "is_polar": false, "nearest_neighbours_Å": {"Ni–Al": 2.48, "Ni–Ni": 2.49, "Mn–Ni": 2.5}, "neighbours": {"Mn": "10 Ni (8 at 2.50 and 2 at 2.55 Å) and 2 Al at 2.59 Å [cuboctahedron]", "Ni1": "7 Ni at 2.49 to 2.61 Å, 3 Mn (2 at 2.50 and 1 at 2.55 Å) and 2 Al at 2.50 Å [cuboctahedron]", "Ni2": "3 Al (2 at 2.48 and 1 at 2.57 Å), 7 Ni at 2.50 to 2.61 Å and 2 Mn at 2.50 Å [cuboctahedron]", "Al": "10 Ni (4 at 2.48, 4 at 2.50 and 2 at 2.57 Å) and 2 Mn at 2.59 Å [cuboctahedron]"}, "shortest_distances_of_other_pairs_Å": {"Mn–Mn": 3.41, "Al–Al": 3.41}, "lowest_mixture_of_other_formulas": [{"formula": "Ni3Al", "space_group": "Pm-3m", "share_of_atoms": 0.667, "formation_energy_eV_per_atom": -0.424, "structure_is_from": "the Materials Project"}, {"formula": "MnNi", "space_group": "Pm-3m", "share_of_atoms": 0.333, "formation_energy_eV_per_atom": -0.292, "structure_is_from": "the Materials Project"}], "energy_above_that_mixture_meV_per_atom": 88}, "run_times": {"relaxation_and_ground_state": ["The learned potential PET-OMat, first guess at the structure, which DFT may not use (6 atoms): 8 s on 4 vCPUs (AMD EPYC).", "r²SCAN single point, 4 runs (6 atoms, spin-polarised): from 12 s (162 k-points) to 23 s (720 k-points, light settings) on 4 vCPUs, summing to 77 s.", "r²SCAN single point, 12 runs (spin-polarised): from 5 s (6 atoms, 768 k-points, light settings) to 59 s (24 atoms, 240 k-points, light settings) on 16 vCPUs, summing to 3.9 min.", "r²SCAN relaxation, 3 runs (spin-polarised, 6 steps): from 17 s (6 atoms, 576 k-points) to 25 s (12 atoms, 324 k-points) on 16 vCPUs (AMD EPYC), summing to 61 s.", "r²SCAN single point with band energies (12 atoms, 600 k-points, bands at 454 k-points, spin-polarised): 39 s on 16 vCPUs (AMD EPYC).", "Together these used 94 vCPU-minutes."]}}